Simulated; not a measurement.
{"material": "Im-3m Cr(100) on P4₂/mnm SnO₂(110)", "family": "metals on semiconductors and insulators", "design": {"substrate": "SnO2", "film": "Cr", "fit": 1}, "method": "One abrupt interface between two stoichiometric slabs in vacuum, at 0 K, with the film strained to the substrate. Indices are on the axes of each space group's standard setting. Each crystal was relaxed beforehand in r²SCAN+rVV10 in VASP. The learned potential PET-MAD ranked its faces and endings, and with D3 chose the arrangement, and but for magnetic metals and some other magnets set the film's thinning and inner displacements and each slab's far face, which DFT holds as they are. r²SCAN+rVV10 in our DFT code (PAW, 480 eV, dipole correction) relaxed up to 6 Å on each side of the interface, and the same atoms of each slab alone, for up to three pairs of endings. The values are those of the pair with the highest work of separation less the cost of its two cuts, which is the potential's less what the bare slabs gain in DFT. Band edges are those of the unstrained bulk crystals in HSE06, plus any spin–orbit shift from r²SCAN in VASP, lined up by the atoms' potentials in each slab's middle, and followed to the interface along any field there.", "check_against_measurements": {"summary": "The barriers were compared with published measurements on 249 pairs, whatever face was measured and with a pair's two barriers related by its measured gap, and were 0.45 eV off for electrons and 0.53 for holes (root mean square), with the largest misses on wide gaps. Their differences between two substrates under one metal beat predicting none, though for electrons only narrowly without the gaps of over 5 eV, but those between two metals on one substrate didn't: they were 0.44 eV off against 0.38, though 70% of those measured at 0.2 eV or more had the right sign. The works were compared with those of 62 pairs, mostly from liquid drops on ceramics or glass and then raised by 28% (the median by which the solid metals' calculated surface energies exceed their liquids' measured surface tensions), and were 0.76 J/m² too high on average, most of all on nitrides, SiC and diamond, and their differences were worse than predicting none (1.04 against 0.54 J/m²). The dipole is unchecked. Where two metals' barriers were calculated to differ by 0.65 eV or more, the measured difference was typically a third of that, so a ranking of metals is the calculation's, and may not hold in real contacts. The 25 electron barriers that were calculated at 0.6 eV or less, with 1.5 eV or more for holes, were 0.5 eV too low on average. About a fifth of the library was added after this comparison: most of its magnets, ordered alloys and semimetals, every crystal of over 24 atoms, and those with Pr, Nd or a noble gas. Eleven electron barriers with those metals, seven of them Cr's, were then 0.77 eV off, or 0.43 without Cr on BN, which was 2.2 eV too low. Three more were stopped unfinished.", "properties": {"electron barrier": {"bar": "missed, with an error in a change of substrate of 0.63 eV, against a bar of 0.40 and 1.31 for predicting no change", "least_change_taken_as_resolved": "0.65 eV"}, "hole barrier": {"bar": "missed, with an error in a change of substrate of 0.80 eV, against a bar of 0.40 and 1.71 for predicting no change", "least_change_taken_as_resolved": "0.8 eV"}}, "failed": {"a barrier's change between two metals on one substrate": "an error of 0.44 eV, against a bar of 0.40 and 0.38 for predicting no change", "work of separation": "an error in a change of 1.04 J/m², against a bar of 0.45 and 0.54 for predicting no change"}}, "known_limit": "Against measurements of liquid metals on crystals with a gap, this method's works of separation did worse than predicting no change. They are those of ideal, clean faces, and can be many times the measured ones, above all on diamond, SiC and nitrides.", "warnings": ["r²SCAN makes chromium's moments several times too large, and its real order is a spin-density wave, so these values needn't be real chromium's.", "Chromium's calculated lattice constant is 2.3% over the measured one, so the strains aren't real chromium's.", "Nothing tests how far the two crystals would react in time, or whether this interface could be grown. Other faces, endings or oxygen contents can give very different values."], "caution": "Some of these results are doubtful; see the notes after them.", "substrate": {"formula": "SnO2", "space_group": "P4_2/mnm", "lattice_lengths_A": [4.752, 4.752, 3.205], "face": "(110)", "cells_in_the_ending": 1, "outer_planes_before_relaxing": "O, Sn₂O₂ at 1.3 Å, O at 2.6 Å", "on_the_relaxed_bare_face": "each element's outermost atom lies at a depth of 0.0 Å for O and 1.2 Å for Sn", "hse06_gap_eV": 2.85, "r2scan_rvv10_gap_without_spin_orbit_coupling_eV": 1.75, "spin_orbit_coupling_included": true, "bare_ionisation_energy_eV": 9.12, "bare_electron_affinity_eV": 6.27}, "film": {"formula": "Cr", "space_group": "Im-3m", "lattice_lengths_A": [2.951, 2.951, 2.951], "face": "(100)", "cells_in_the_ending": 1, "outer_planes_before_relaxing": "Cr, Cr at 1.5 Å, Cr at 3.0 Å", "space_group_note": "The group is that without the spins. The cell was relaxed in a magnetic order of lower symmetry.", "note": "The lattice lengths are the unstrained crystal's, and the bare levels the strained film's.", "bare_work_function_eV": 3.82}, "fit": "5 cells of Cr(100) on 2 of SnO₂(110), with [02-1] along [001], in 43.1 Å² and 112 atoms; the film is strained by +1.8% and −2.9% in the plane and +0.5% along its normal", "values": {"electron_barrier_eV": -0.27, "hole_barrier_eV": 3.12, "work_of_separation_J_per_m2": 2.39, "shortest_distance_across_A": 1.84, "interface_dipole_eV": -2.18}, "standard_errors": {"electron_barrier_eV": 0.27, "hole_barrier_eV": 0.27, "interface_dipole_eV": 0.27}, "definitions": {"electron_barrier_eV": "The substrate's conduction edge less the Fermi level.", "hole_barrier_eV": "The Fermi level less the substrate's valence edge.", "work_of_separation_J_per_m2": "The energy to part the interface into two relaxed slabs, with the film still strained.", "shortest_distance_across_A": "The shortest distance between an atom of the substrate and one of the film.", "interface_dipole_eV": "How far joining raises the film's levels against the substrate's, from where a common vacuum level puts them.", "standard_errors": "Rough allowances for tied endings, a field in a slab, charge in r²SCAN's bands or a semimetal's gap on the k-mesh. They aren't statistical, and leave out the method's own error."}, "search": ["the learned potential PET-MAD, with D3's dispersion, relaxed 32 placings, and has a work of separation of 3.16 J/m² for this one", "SnO₂ ends, before relaxing and in one cell of its face, in O, Sn₂O₂ at 1.3 Å, O at 2.6 Å", "Cr ends, before relaxing and in one cell of its face, in Cr, Cr at 1.5 Å, Cr at 3.0 Å", "the potential has no spin, and was given V in place of Cr", "in the search, magnetic Cr kept its bulk's structure throughout"], "other_endings": [], "bonding": "shortest distance across 1.84 Å (Cr–O, the film's atom first); contacts within 1.17 times their covalent radii and 0.7 Å of both atoms' shortest: Cr–O 13.9 per nm² at 1.84–2.08 Å", "magnetism": ["bulk Cr is antiferromagnetic, with 2.7 µB on Cr, which came lowest from 3 collinear starts in VASP's r²SCAN before it was relaxed, by 293 meV for each magnetic atom; longer and non-collinear orders weren't tried, and the real crystal's may differ", "in our DFT code's spheres, which differ from VASP's, its magnetic atoms nearest the interface have 2.2 to 2.7 µB on Cr, against 3.2 µB on Cr at the bare face; inside the slab they have 2.5 µB on Cr", "Cr's cells are counted as magnetic ones, and its slab's moments needn't cancel", "with spins started as in the bulk, the joined cell has −3.6 µB, and its parts 0.0"], "moments_of_the_structures_atoms_bohr_magnetons": [-0.0, -0.0, -0.0, -0.0, -0.0, -0.0, -0.0, -0.0, -0.0, -0.0, -0.0, -0.0, 0.0, -0.0, -0.0, 0.0, 0.0, 0.0, 0.0, 0.0, 0.0, 0.0, 0.0, 0.0, 0.0, 0.0, 0.0, 0.0, 0.0, -0.01, 0.0, -0.02, 0.01, -0.06, -0.05, 0.02, -0.0, -0.0, -0.0, -0.0, -0.0, -0.0, -0.0, -0.0, -0.0, -0.0, -0.0, -0.0, 0.0, -0.0, -0.0, 0.0, 0.0, 0.0, 0.0, 0.0, 0.0, 0.0, 0.0, 0.0, 0.0, 0.0, 0.0, 0.0, 0.0, -0.0, 0.01, -0.04, 0.01, -0.04, -0.02, -0.04, -3.25, 2.62, -2.45, 2.47, -2.49, 2.45, -2.67, 2.56, -3.25, 2.62, -2.45, 2.47, -2.47, 2.41, -2.55, 2.7, -3.25, 2.62, -2.45, 2.47, -2.47, 2.46, -2.6, 2.65, -3.25, 2.62, -2.45, 2.46, -2.47, 2.42, -2.58, 2.3, -3.25, 2.63, -2.45, 2.48, -2.47, 2.45, -2.69, 2.2], "structure": {"cell_A": [[6.41, 0.0, 0.0], [0.0, 6.72, 0.0], [0.0, 0.0, 44.8]], "symbols": "O Sn Sn O O O O Sn Sn O O O O Sn Sn O O O O Sn Sn O O O O Sn Sn O O O O Sn Sn O O O O Sn Sn O O O O Sn Sn O O O O Sn Sn O O O O Sn Sn O O O O Sn Sn O O O O Sn Sn O O O Cr Cr Cr Cr Cr Cr Cr Cr Cr Cr Cr Cr Cr Cr Cr Cr Cr Cr Cr Cr Cr Cr Cr Cr Cr Cr Cr Cr Cr Cr Cr Cr Cr Cr Cr Cr Cr Cr Cr Cr", "substrate_atoms": 72, "positions_from_the_learned_potential_A": [[6.41, 0.0, 6.72], [6.41, 3.36, 8.16], [1.6, 6.72, 7.89], [1.6, 2.11, 7.9], [1.6, 4.6, 7.9], [0.0, 6.72, 9.34], [6.41, 3.36, 10.15], [6.41, 6.72, 11.38], [1.6, 3.36, 11.47], [1.6, 5.4, 11.43], [1.6, 1.31, 11.43], [0.0, 3.36, 12.73], [0.0, 0.0, 13.48], [0.0, 3.36, 14.78], [1.6, 0.0, 14.78], [1.6, 2.05, 14.78], [1.6, 4.67, 14.78], [0.0, 0.0, 16.09], [0.0, 3.36, 16.84], [0.0, 0.0, 18.14], [1.6, 3.36, 18.14], [1.6, 5.41, 18.14], [1.6, 1.31, 18.14], [0.0, 3.36, 19.45], [0.0, 0.0, 20.2], [6.4, 3.36, 21.49], [1.61, 6.7, 21.48], [1.6, 2.05, 21.59], [1.6, 4.63, 21.49], [0.01, 6.52, 22.76], [6.37, 3.63, 23.63], [0.11, 0.01, 24.81], [1.58, 3.24, 24.82], [1.69, 4.5, 26.46], [1.65, 1.32, 24.29], [6.4, 2.47, 26.0], [3.2, 0.0, 6.72], [3.2, 3.36, 8.16], [4.81, 6.72, 7.89], [4.81, 2.11, 7.9], [4.81, 4.6, 7.9], [3.21, 6.72, 9.34], [3.2, 3.36, 10.15], [3.2, 6.72, 11.38], [4.81, 3.36, 11.47], [4.81, 5.4, 11.43], [4.81, 1.31, 11.43], [3.2, 3.36, 12.73], [3.2, 0.0, 13.48], [3.2, 3.36, 14.78], [4.81, 0.0, 14.78], [4.81, 2.05, 14.78], [4.81, 4.67, 14.78], [3.2, 0.0, 16.09], [3.2, 3.36, 16.84], [3.2, 0.0, 18.14], [4.81, 3.36, 18.14], [4.81, 5.41, 18.14], [4.81, 1.31, 18.14], [3.2, 3.36, 19.45], [3.2, 0.0, 20.2], [3.2, 3.37, 21.48], [4.81, 6.69, 21.49], [4.8, 2.04, 21.65], [4.8, 4.63, 21.46], [3.2, 6.5, 22.79], [3.21, 3.65, 23.65], [3.16, 0.01, 24.84], [4.78, 3.09, 24.84], [4.84, 4.77, 25.96], [4.83, 1.11, 24.42], [3.3, 2.38, 26.22], [3.31, 5.46, 38.08], [3.95, 0.75, 36.59], [3.31, 5.46, 35.11], [3.95, 0.75, 33.62], [3.31, 5.46, 32.14], [3.95, 0.75, 30.66], [3.31, 5.46, 29.17], [3.95, 0.75, 27.69], [4.59, 2.77, 38.08], [5.23, 4.79, 36.59], [4.59, 2.77, 35.11], [5.23, 4.79, 33.62], [4.59, 2.77, 32.14], [5.23, 4.79, 30.66], [4.59, 2.77, 29.17], [5.23, 4.79, 27.69], [0.74, 4.11, 38.08], [1.38, 6.13, 36.59], [0.74, 4.11, 35.11], [1.38, 6.13, 33.62], [0.74, 4.11, 32.14], [1.38, 6.13, 30.66], [0.74, 4.11, 29.17], [1.38, 6.13, 27.69], [2.03, 1.43, 38.08], [2.67, 3.44, 36.59], [2.03, 1.43, 35.11], [2.67, 3.44, 33.62], [2.03, 1.43, 32.14], [2.67, 3.44, 30.66], [2.03, 1.43, 29.17], [2.67, 3.44, 27.69], [5.87, 0.08, 38.08], [0.1, 2.1, 36.59], [5.87, 0.08, 35.11], [0.1, 2.1, 33.62], [5.87, 0.08, 32.14], [0.1, 2.1, 30.66], [5.87, 0.08, 29.17], [0.1, 2.1, 27.69]], "relaxed_positions_A": [[6.41, 0.0, 6.72], [6.41, 3.36, 8.16], [1.6, 6.72, 7.89], [1.6, 2.11, 7.9], [1.6, 4.6, 7.9], [0.0, 6.72, 9.34], [6.41, 3.36, 10.15], [6.41, 6.72, 11.38], [1.6, 3.36, 11.47], [1.6, 5.4, 11.43], [1.6, 1.31, 11.43], [0.0, 3.36, 12.73], [0.0, 0.0, 13.48], [0.0, 3.36, 14.78], [1.6, 0.0, 14.78], [1.6, 2.05, 14.78], [1.6, 4.67, 14.78], [0.0, 0.0, 16.09], [0.0, 3.36, 16.84], [0.0, 0.0, 18.14], [1.6, 3.36, 18.14], [1.6, 5.41, 18.14], [1.6, 1.31, 18.14], [0.0, 3.36, 19.45], [0.0, 0.0, 20.2], [6.41, 3.37, 21.46], [1.6, 6.7, 21.53], [1.61, 2.05, 21.52], [1.6, 4.65, 21.41], [-0.01, 6.53, 22.84], [6.41, 3.68, 23.49], [0.01, 0.24, 24.89], [1.6, 3.31, 24.72], [1.9, 4.95, 25.91], [1.64, 1.38, 24.25], [6.39, 2.86, 25.92], [3.2, 0.0, 6.72], [3.2, 3.36, 8.16], [4.81, 6.72, 7.89], [4.81, 2.11, 7.9], [4.81, 4.6, 7.9], [3.21, 6.72, 9.34], [3.2, 3.36, 10.15], [3.2, 6.72, 11.38], [4.81, 3.36, 11.47], [4.81, 5.4, 11.43], [4.81, 1.31, 11.43], [3.2, 3.36, 12.73], [3.2, 0.0, 13.48], [3.2, 3.36, 14.78], [4.81, 0.0, 14.78], [4.81, 2.05, 14.78], [4.81, 4.67, 14.78], [3.2, 0.0, 16.09], [3.2, 3.36, 16.84], [3.2, 0.0, 18.14], [4.81, 3.36, 18.14], [4.81, 5.41, 18.14], [4.81, 1.31, 18.14], [3.2, 3.36, 19.45], [3.2, 0.0, 20.2], [3.2, 3.37, 21.46], [4.8, 6.69, 21.52], [4.8, 2.04, 21.58], [4.81, 4.64, 21.41], [3.21, 6.5, 22.87], [3.2, 3.65, 23.52], [3.2, 0.13, 24.96], [4.8, 3.37, 24.73], [4.78, 5.29, 25.43], [4.8, 1.34, 24.42], [3.26, 2.8, 26.1], [3.16, 5.99, 37.97], [3.8, 1.28, 36.49], [3.16, 5.99, 35.01], [3.8, 1.28, 33.52], [3.16, 5.99, 32.04], [3.8, 1.28, 30.54], [3.16, 5.99, 29.06], [3.68, 1.42, 27.51], [4.44, 3.3, 37.97], [5.08, 5.32, 36.49], [4.44, 3.3, 35.01], [5.08, 5.32, 33.52], [4.44, 3.3, 32.05], [5.08, 5.33, 30.55], [4.46, 3.33, 29.12], [5.03, 5.36, 27.49], [0.59, 4.64, 37.97], [1.23, 6.66, 36.49], [0.59, 4.64, 35.01], [1.23, 6.66, 33.52], [0.59, 4.64, 32.04], [1.23, 6.66, 30.53], [0.58, 4.64, 29.09], [1.29, 6.36, 27.27], [1.87, 1.96, 37.97], [2.52, 3.97, 36.49], [1.87, 1.96, 35.01], [2.52, 3.97, 33.52], [1.88, 1.95, 32.04], [2.51, 3.97, 30.55], [1.87, 1.95, 29.09], [2.55, 3.99, 27.51], [5.72, 0.61, 37.97], [-0.05, 2.63, 36.49], [5.72, 0.61, 35.01], [-0.05, 2.63, 33.52], [5.72, 0.61, 32.04], [-0.05, 2.62, 30.59], [5.71, 0.61, 29.02], [-0.04, 2.65, 27.75]], "largest_force_eV_per_A": 0.072}, "notes_on_the_results": {"warnings": ["The Fermi level has reached r²SCAN's own conduction band, whose carriers hold it back, so the barriers are less sure. The edges are read just behind the relaxed atoms.", "A negative barrier's size isn't reliable, since the edges were corrected after the charge had settled, and the k-mesh misses the band's extremum. It means that there is little or no barrier, and that the other is about the gap."]}, "run_times": ["structure search with the learned potential PET-MAD and D3 (112 atoms): 298 s on 16 vCPUs (Intel Xeon).", "r²SCAN+rVV10 potentials and edges of a bulk crystal in our DFT code (6 atoms): 6 s on 16 vCPUs (Intel Xeon).", "HSE06 band edges of a bulk crystal in our DFT code (6 atoms): 5 s on 16 vCPUs (AMD EPYC).", "r²SCAN+rVV10 relaxation of a slab in our DFT code, 4 runs (40 to 112 atoms): 73 to 3,613 s each on 16 vCPUs (AMD EPYC).", "r²SCAN+rVV10 single point of a slab in our DFT code (112 atoms): 308 s on 60 vCPUs (AMD EPYC).", "r²SCAN+rVV10 single point of a slab in our DFT code, 2 runs (40 to 72 atoms): 29 to 95 s each on 16 vCPUs (AMD EPYC)."]}